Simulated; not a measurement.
{"formula": "ScHfZn2", "space_group": "P4/mmm", "property": "orbital make-up of the electronic states", "method": {"name": "r²SCAN, with Löwdin's projections of the states", "program": "our DFT code", "known_error": "In our tests on 61 crystals, our DFT code and VASP agreed within 0.05 eV on a centre and 1 point on a share nine times in ten, but another choice of orbitals often changes a share by 10 to 60% of itself, and typically moves a centre by 0.1 eV, or by 0.3 for an early metal's d and 0.7 for a metal's p."}, "notes": ["Our DFT code projects the states on free atoms' orbitals, made orthogonal by Löwdin's method, and our own script averages over energy, so counts and shares are approximate.", "A shell's centre is the mean energy of the middle 80% of its filled states, over all its element's atoms, and its marks are the means around their 10% and 90% points. Its count includes its share of the bonds, so a formally empty shell has one too.", "In our tests against measurement (in arXiv:1505.05245 and arXiv:2007.11150), r²SCAN put the d states of Zn and Cd 1.6 to 3.2 eV too high.", "Energies are from the Fermi level, and states are counted down to −17 eV. A shell may have gaps between its marks, so its centre is a mean and needn't be a level. Weight in a distant band can pull a mark far out, and the centre too.", "Densities of states are of both spins, and are converged to about 5%, except beside narrow peaks and in dips. Those at the Fermi level are averaged over about 0.1 eV, so beside a steep edge they take in its tail.", "The rest of the states lies in shells that aren't named, such as most elements' outer s, or in no orbital, as between the atoms. Most metals' empty p shells aren't projected on, so their neighbours' counts and shares take in part of that weight.", "The d shell of Sc is wide enough to take in part of the neighbours' states, so its weight in the filled states and at the Fermi level can be too high.", "These states are calculated without spin–orbit coupling, which would split Hf 5d."], "caution": "The crystal's structure or ground state is in some doubt; see the notes after the results.", "structure": {"cell": {"a": 4.683, "c": 3.286}, "sites": [["Sc", "1a", 0, 0, 0], ["Hf", "1c", 0.5, 0.5, 0], ["Zn", "2e", 0, 0.5, 0.5]], "relaxed_in": "r²SCAN", "starting_structure": "a calculated one from the Alexandria database"}, "values": {"filled_shells": {"Sc 3d": {"electrons_per_atom": 2.1, "centre_eV": -1.57, "lower_mark_eV": -4.9, "upper_mark_eV": -0.2}, "Hf 5d": {"electrons_per_atom": 3.6, "centre_eV": -1.8, "lower_mark_eV": -5.1, "upper_mark_eV": -0.2}, "Zn 3d": {"electrons_per_atom": 9.9, "centre_eV": -7.26, "lower_mark_eV": -7.4, "upper_mark_eV": -7.1}}, "states_at_the_fermi_level_per_eV_per_atom": 0.69, "mean_states_per_eV_per_atom_in_ranges_from_the_fermi_level": {"−1.5 to 0 eV": 0.68, "−0.3 to 0 eV": 0.89, "0 to 0.3 eV": 0.49, "0 to 1.5 eV": 0.62}, "shares_at_the_fermi_level_percent": {"Hf 5d": 47, "Sc 3d": 36, "Zn 3d": 1, "the rest": 15}, "states_at_the_fermi_level_per_eV_per_atom_of_its_element": {"Sc 3d": 1.0, "Hf 5d": 1.3, "Zn 3d": 0.018}}, "ground_state": {"method": "r²SCAN", "program": "our DFT code", "energy_above_hull_meV_per_atom": 29, "magnetic_order": "antiferromagnetic", "kind_of_order_is_decided_in_this_method": false}, "notes_on_the_results": {"notes": ["Within 1.5 eV of the Fermi level the density of states, per eV and atom and averaged over about 0.1 eV, is highest (1.06) at −0.30 eV. It stays above half of that from −0.53 to +0.08 eV. Within 1.5 eV of the Fermi level it is lowest (0.22) at +0.60 eV.", "The remaining notes are on the crystal's structure and ground state.", "The magnetic order is undecided, since the lowest states are too close to rank with confidence. DFT often gives a metal weak moments that the real one lacks, so this one's may not be real."]}, "run_times": {"this_property": ["Our DFT code, r²SCAN single point with density of states (8 atoms, 384 k-points, 1,960-point k-mesh for the density of states, spin-polarised): 31 s on 16 vCPUs (Intel Xeon)."]}}